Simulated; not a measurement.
{"formula": "Ni21Ga2B6", "space_group": "Fm-3m", "property": "orbital make-up of the electronic states", "method": {"name": "r²SCAN, with Löwdin's projections of the states", "program": "our DFT code", "known_error": "In our tests on 61 crystals, our DFT code and VASP agreed within 0.05 eV on a centre and 1 point on a share nine times in ten, but another choice of orbitals often changes a share by 10 to 60% of itself, and typically moves a centre by 0.1 eV, or by 0.3 for an early metal's d and 0.7 for a metal's p."}, "notes": ["Our DFT code projects the states on free atoms' orbitals, made orthogonal by Löwdin's method, and our own script averages over energy, so counts and shares are approximate.", "A shell's centre is the mean energy of the middle 80% of its filled states, over all its element's atoms, and its marks are the means around their 10% and 90% points. Its count includes its share of the bonds, so a formally empty shell has one too.", "Energies are from the Fermi level, and states are counted down to −12 eV, or −17 for Ga 4s, Ga 4p and B 2p. A shell may have gaps between its marks, so its centre is a mean and needn't be a level. Weight in a distant band can pull a mark far out, and the centre too.", "Densities of states are of both spins, and are converged to about 5%, except beside narrow peaks and in dips. Those at the Fermi level are averaged over about 0.1 eV, so beside a steep edge they take in its tail.", "The rest of the states lies in shells that aren't named, such as most elements' outer s, or in no orbital, as between the atoms. Most metals' empty p shells aren't projected on, so their neighbours' counts and shares take in part of that weight.", "The remaining notes are on the crystal's structure and ground state.", "r²SCAN can give a metal moments that are too large, or that the real one lacks, and can choose the wrong order."], "values": {"filled_shells": {"Ni 3d": {"electrons_per_atom": 8.8, "centre_eV": -2.17, "lower_mark_eV": -4.3, "upper_mark_eV": -0.6}, "Ga 4s": {"electrons_per_atom": 1.3, "centre_eV": -7.53, "lower_mark_eV": -9.0, "upper_mark_eV": -3.8}, "Ga 4p": {"electrons_per_atom": 2.6, "centre_eV": -4.03, "lower_mark_eV": -7.2, "upper_mark_eV": -1.4}, "B 2p": {"electrons_per_atom": 2.8, "centre_eV": -4.82, "lower_mark_eV": -6.9, "upper_mark_eV": -2.3}}, "states_at_the_fermi_level_per_eV_per_atom": 0.53, "mean_states_per_eV_per_atom_in_ranges_from_the_fermi_level": {"−1.5 to 0 eV": 1.62, "−0.3 to 0 eV": 0.77, "0 to 0.3 eV": 0.51, "0 to 1.5 eV": 0.39}, "shares_at_the_fermi_level_percent": {"Ni 3d": 86, "B 2p": 5, "Ga 4p": 2, "Ga 4s": 1, "the rest": 6}, "states_at_the_fermi_level_per_eV_per_atom_of_its_element": {"Ni 3d": 0.63, "Ga 4s": 0.045, "Ga 4p": 0.17, "B 2p": 0.13}}, "structure": {"cell": {"a": 10.372}, "sites": [["Ni", "4a", 0, 0, 0], ["Ni", "32f", 0.3823, 0.3823, 0.3823], ["Ni", "48h", 0, 0.1686, 0.1686], ["Ga", "8c", 0.25, 0.25, 0.25], ["B", "24e", 0.2739, 0, 0]], "relaxed_in": "r²SCAN", "starting_structure": "a calculated one from the Materials Project"}, "ground_state": {"method": "r²SCAN", "program": "our DFT code", "energy_above_hull_meV_per_atom": 0, "magnetic_order": "ferromagnetic"}, "notes_on_the_results": {"notes": ["Within 1.5 eV of the Fermi level the density of states, per eV and atom and averaged over about 0.1 eV, is highest (2.36) at −1.20 eV. Within 1.5 eV of the Fermi level it is lowest (0.21) at +1.30 eV."]}, "run_times": {"this_property": ["Our DFT code, r²SCAN single point with density of states (29 atoms, 6×6×6 k-mesh, 11×11×11 k-mesh for the density of states, spin-polarised): 86 s on 16 vCPUs (AMD EPYC)."]}}